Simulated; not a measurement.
{"formula": "Bi2AlS4Cl", "space_group": "C2/m", "property": "band gap", "method": {"name": "HSE06, without phonons or spin–orbit coupling, but for the values that name the coupling", "program": "dft", "known_error": "In our tests on 56 compounds of Tl, Pb or Bi, HSE06 without spin–orbit coupling missed the measured gap by 0.5 eV on average, and was usually too wide."}, "notes": ["HSE06's band edges were sought on its k-mesh, at points where the ground state's bands lie at or near their edges, and where its own levels pointed to a narrower gap. So a place that symmetry doesn't fix is usually taken from those bands, and is only rough.", "The change that spin–orbit coupling makes to the gap is from HSE06 made self-consistent with it.", "In our tests on 16 gaps under 4 eV, HSE06 with the coupling was 0.2 eV narrower than measured on average, and it can be 1 eV narrower in an ionic crystal.", "Coordinates of k are in the reciprocal axes of the conventional cell."], "values": {"band_gap_eV": 2.49, "gap_type": "indirect", "valence_top_at": "Γ", "conduction_bottom_at": "near k = (0.34, 0, −0.38)", "least_direct_gap_eV": 2.55, "least_direct_gap_at": "near k = (0.37, 0, −0.37)", "band_gap_with_spin_orbit_eV": 2.14, "least_direct_gap_with_spin_orbit_eV": 2.25}, "structure": {"cell": {"a": 12.04, "b": 3.769, "c": 8.849, "beta": 117.28}, "sites": [["Bi", "4i", 0.2042, 0, 0.7397], ["Al", "2a", 0, 0, 0], ["S", "4i", 0.153, 0, 0.2928], ["S", "4i", 0.3883, 0, 0.0568], ["Cl", "2d", 0, 0.5, 0.5]], "relaxed_in": "r²SCAN+rVV10", "starting_structure": "a calculated one, made by putting other elements into a structure from the Materials Project or the Crystallography Open Database and relaxing it with the learned potential PET-OMat"}, "ground_state": {"method": "r²SCAN+rVV10", "program": "dft", "energy_above_hull_meV_per_atom": 11, "band_gap_eV": 2.12, "band_gap_with_spin_orbit_eV": 1.76, "magnetic_order": "none"}, "notes_on_the_results": {"notes": ["At their nearest, the two edges' k-points lie 0.28 Å⁻¹ apart."]}, "run_times": {"this_property": ["HSE06 single point with band energies, 2 runs (8 atoms): 10 s (24 k-points, bands at 2 k-points) and 18 s (54 k-points, bands at 7 k-points) on 16 vCPUs (Intel Xeon).", "HSE06+SOC single point with band energies (8 atoms, 24 k-points, bands at 2 k-points): 68 s on 16 vCPUs (Intel Xeon).", "Together these used 26 vCPU-minutes."]}}